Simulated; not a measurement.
{"film": "Mo2N", "face": "β-Mo₂N(001)", "precursor": "Mo(C6H6)2", "co_reactants": ["(CH3)2NNH2"], "abbreviations": {"C6H6": "benzene, C6H6"}, "about": "A calculated cycle of thermal atomic layer deposition (ALD), in growth on one face of the film itself, so it says nothing of nucleation on another material. Its values are calculated, and use a measurement only where they say so. The precursor and the process may never have been tried, and volatility wasn't calculated. * marks an adsorbed species, (g) a gas and (s) a solid. Formulas show which atoms are joined, and no multiple bonds.", "caveat": "In rev-vdW-DF2's tests of this slab with Cl, CO and an adatom, a finer k-mesh than the energies' moved an energy of adsorption by up to 0.03 eV (1.3%), a wider cell (where the site was the same) by 0.01 eV (0.4%), and more held layers by 0.01 eV (0.6%), where the percentages are of those energies' mean size. In rev-vdW-DF2 3.5% of the bulk crystal's phonon modes are imaginary, down to 125i cm⁻¹, so it may distort, though this slab didn't. By that functional's static energies this ending would take up more N wherever the film is stable, so a lone fragment here binds to a face that would probably be partly covered. Vibrations are taken on a rigid slab, so by the reduced mass the stretch of a bond to one of its N, other than H's, can be a quarter or more too low. The film is taken to be this form of the crystal, though it may grow in another, or be amorphous.", "series": ["Thermal ALD on β-Mo₂N(001) with (CH3)2NNH2, in which the metal's precursor changes", "Thermal ALD on β-Mo₂N(001) from Mo(C6H6)2, in which the co-reactant changes", "Thermal ALD from Mo(C6H6)2 and (CH3)2NNH2, in which the film or its face changes"], "conditions": "Mo(C6H6)2 at 10 Pa for 2 s, then (CH3)2NNH2 at 100 Pa for 10 s, each followed by 5 s in vacuum.", "method": {"slab": "The slab was cut from the crystal at rev-vdW-DF2's lattice (a = 4.244, c = 7.987 Å), and is 10.3 Å thick, with its lowest 67% of atoms held and Mo and N outermost. In rev-vdW-DF2 it had the lowest surface energy of 12 endings with the film's own formula, of 8 low-index faces that aren't polar, each in its smallest cell.", "dft": "Plane-wave PAW DFT in our DFT code. Each adsorbed fragment and each step was calculated alone on a slab about 11 to 14 Å wide. Learned potentials proposed poses and paths, and rev-vdW-DF2 gave the structures and the adsorbates' harmonic vibrations. r²SCAN+rVV10, optB88-vdW and RPBE are single points on those. optB88-vdW is close kin to rev-vdW-DF2, so their agreement shows little. RPBE has no dispersion, and can leave a molecule unbound on those structures, which acts as a false barrier to its landing, so its kinetics means little for bulky precursors.", "network": "The steps were listed by rule: the loss of each ligand, the scissions of small fragments, chosen transfers of H and of ligands, and the ways to volatile products. A step outside that list may be faster. A metal complex or silane that any of our cycles doses is taken only in the pose in which it lands, even where a step makes it on the face. Some have a form that is lower by 0.2 to about 2 eV, so such a step can be far too slow. A larger ligand breaks down only by the one or two routes that a rough search with the learned potential PET-MAD found easiest, and takes H in one order. That choice matters: for one Ru precursor, adding other cycles' carbon fragments cut the growth 7 to 600 times, and the precursor's own deposition thousands of times. On a nitride the metal can also take one NH3, or a fragment of it, which may have fewer H as ligands leave. It keeps that while its other ligands leave in one assumed order. The metal and its N then join a nitride as at a kink, bare or with one adsorbed O, or in the further run with one halogen, and nitrides can grow in every run. No N bridges two adsorbed metal atoms, and the slab's own N can be bonded to, but leaves only by way of the solid. An amine or a hydrazine gives the metal N only by breaking on the face. For crowding, species with only N, H and the metal count as a co-reactant's, whichever reactant brought their N.", "rates": "Harmonic transition-state theory, on the adsorbates' own modes less a saddle's lowest, with those under 50 cm⁻¹ raised to that, and ideal gases with their full entropy. There's no tunnelling, and equivalent paths count once. Diffusion and a molecule's landing in its adsorbed state are assumed to have no barrier. An atom joins or leaves a solid, with no barrier, as a bare adatom. On a flat face a lone one usually lies well above the solid, so the last ligand may leave more easily at a real step or island. A metal atom can also do so with one of the face's O, as at a kink, and in a further run with one halogen. Either can give etching, which may or may not be real. Where DFT's layers of a compound film's own elements, or of Al or Zn, gather into islands, atoms also pass straight between those and the solids, which can speed etching as well as growth, though a step's values are a lone adatom's. Other atoms first have to leave theirs.", "simulation": "Our own mean-field rate equations, with 15 sites a nm² and nothing fitted to measurements, ran from the clean face for up to 100 cycles. Residues can go on building up for thousands, so even a growth that isn't marked as still changing may later fall, or stop. By-products never return, one with a metal, Si or B but no C or H leaves no faster than its vapour pressure in that functional allows (where it isn't also a reactant, and the calculated solids and 100 Pa of O2 can make it up; RPBE's is often many powers of ten above the others', and can give false etching), and the face keeps its structure. In a cycle, residues stay on top and block the face, and a solid that their chemical potentials favour is only noted. The precursor was also run by itself, on the steps that all its cycles on this face share, and once more with its metal's carbides, nitrides, oxides and phosphides free to grow and one atomic layer of the film within reach. Any carbon of its own can also become graphite, with no barrier, in a third such run, and in no other. In those three its own O, and its N except on a nitride, are crowded as its other fragments are. No other solid has a surface of its own, so the model can miss the growth of an oxide that ends a real window. The cycles ended sooner only where they repeated exactly, or were very slow to integrate. Any others are marked as still changing if their deposit varied by over 5% plus 0.005 atoms a nm² in the last 30, unless they swing. A swing's mean can depend on the time steps. The metal and each calculated compound of the film's two elements can grow, with no barrier to nucleation or to mixing, though a bare metal atom reaches a compound only through its pure solid, and one atomic layer of the earlier film can react in each cycle, or in the whole of a reactant's run by itself. Many windows rest on that depth. Bare foreign adatoms that are under 1e-20 a site name no solid, unless the face also holds islands of them, or bare carbon chains.", "crowding": "A fragment's binding weakens as in DFT's layers of it, or of one with the same two or more atoms other than H, and steeply beyond the densest, which a small cell can make too sharp for a large ligand. Any other, and NH3, is raised by the layer's spreading pressure times its van der Waals footprint, and if it's volatile by at most its binding. Any attraction in DFT's layers is left out, unless single atoms gather into islands. A gas with a calculated vapour pressure counts as volatile above 1e-4 Pa, a sharp switch that can itself start or stop the growth. Only this cycle's own layers lend their curves, so another cycle on this face may crowd the same fragment differently. A molecule that may lie on top of the layer takes almost no room, so one that evaporates slowly can pile up past a layer. A metal complex's saddle is raised as its reactants are, and any other by the mean of its two sides. There are no hydrogen bonds between unlike species, so NH3 and H2O are hindered too much. In 5678 of our rev-vdW-DF2 calculations of a fragment or a saddle in a layer of another, made after this rule was chosen, the mean rise was 0.52 eV, and 0.80 eV by this rule, whose mean error was 0.50 eV (77% of the rises' mean size). 40% of those layers were of O, CO, Cl or F, and 75% on pure metals. A full layer can jam, since a step's products need their whole size in it, which can give a false lack of growth. Growth can be very sensitive to those sizes: making one residue 7% smaller cut one cycle's a hundredfold, and giving fragments that differ only in H their own sizes, in place of one, moved some onsets by over 200 K, in several functionals alike. The model also assumes that H crowds only H, that bare metal atoms crowd only each other, that a co-reactant's own O, N, halogen, Si, B, Al or Zn species crowd only each other (but for O beside a halide or oxide precursor), and that all the rest crowd each other. In DFT's layers those groups do crowd each other. The assumption stands in for a real layer's defects and for reactions on top of it, so the groups' amounts can add up to more than a real face holds. One further run has a single group. Where a layer was calculated in two cells, and its lone fragment binds more strongly in the wider one than in the narrower, that gain is left out, as is any smaller repulsion."}, "checks_against_measurements": ["This model missed our pass mark against published processes (70% of each outcome right, and temperatures within 50 K, better than guessing their median and 75% in order). So did an earlier version, whose cases guided its changes. It ran at its own doses, on flat faces, and is fitted to no case, but wasn't built blind to any. Growth counted, self-limited or not, at any temperature that the paper tried, unless one foreign solid stayed favoured. The figures are rev-vdW-DF2's. Its new cases are too few for a pass. Of 6 processes that grew the metal, it grew it in 3, but all of those are just old cases with one more dose. In 6 that grew an oxide or a nitride, it grew no metal, but nothing else either. For 7 precursors, its temperatures of decomposition were a mean 219 K from the published ones (42% of the absolute temperature; +162 K with its sign), or 120 K (23%; +40 K) if their carbon can become graphite, against 85 K for guessing their median. Many of the published ones are only upper bounds, and one is disputed. On the old cases, which are no test of the changes, it grew the metal in 19 of the 24 that did (RPBE in 4, and rev-vdW-DF2 in 2 if every adsorbate crowds every other), and wrongly in 3 of the 11 that didn't. It was off by 78 K (16%; +58 K) in 18 lowest reported temperatures of growth, against 47 K for guessing, and by 267 K (50%; +255 K) in 8 of decomposition, or 126 K (24%; +37 K) with graphite, against 86 K. Temperatures outside 50 to 650 °C count as those ends, and without graphite 9 of the 15 precursors didn't decompose below 650 °C. Most of the processes that grew the metal burn the ligands of Ru, Rh or Ir, and none confirms the model's growth from a chloride, or of a silicide or an aluminide.", "The model also missed our pass mark on published processes for Co, Cu, Ni, Pt, W and four nitrides, with no silicide or aluminide among them. They were listed beforehand, but the model was then changed after runs on closely related cycles, and a few weren't calculated. In rev-vdW-DF2 it grew the metal in 13 of 15 that did (7 if every adsorbate crowds every other, and 4 in RPBE), though two of those were only a Cu precursor's own decomposition. The count stayed at 13 until more of nitrogen's steps were added, which made it 14, but that came after these results had been seen, so the gain is no test. It grew the metal in just 2 of 12 more that had been set aside as poorer tests. It grew a conducting nitride in 2 of 10 that did, and only from 450 °C. Of 28 that gave an oxide, another nitride or nothing, it wrongly grew the conductor in 11 (4 with that crowding), and nothing in 14. With O₂ or O₃ as the only co-reactant, all 12 processes of Co, Cu, Ni and W really gave oxides, but it gave the metal in 7. It was off by a mean 122 K (23% of the absolute temperature; +89 K with its sign) in 11 lowest reported temperatures of growth, most of all on the nitrides, against 79 K for guessing their median. In 11 temperatures of decomposition, many only bounds and none on Cu or Ni, it was off by 264 K (51%; +264 K), or 135 K (26%; +84 K) with graphite, against 66 K. Those figures count as 650 °C the 2 that didn't grow below that, and the 7 that didn't decompose (1 with graphite).", "Against the tabulated enthalpies of 26 whole reactions of 12 precursors (halides, carbonyls and RuO₄), for each molecule of precursor, the mean absolute error was 1.57 eV (47% of the mean size) in rev-vdW-DF2, 1.59 (47%) in r²SCAN+rVV10, 1.94 (57%) in optB88-vdW and 1.76 (52%) in RPBE. Every one was too far uphill in every method, so the methods' spread doesn't show this error. VASP repeated three of them in all but RPBE, and was a further 0.05 to 0.36 eV uphill (2% to 13% of the error). In rev-vdW-DF2, 93 differences between them of over 0.3 eV (5.1 on average) were 15% off, and 95% had the right sign. So rev-vdW-DF2 missed our pass mark (0.5 eV and 15%). For 3 that burn two precursors' ligands, the mean absolute error was 5.53 eV (8.9% of the mean size) in rev-vdW-DF2, 4.46 (7.1%) in r²SCAN+rVV10, 5.67 (9.1%) in optB88-vdW and 4.88 (7.8%) in RPBE. So rev-vdW-DF2 missed our pass mark (the same).", "Against 15 barriers of small molecules on Ru, Rh, Ir and NiAl, derived from measurements (three are those of functionals that match molecular beams, one of them RPBE), the mean absolute error was 0.41 eV (46% of the mean size) in rev-vdW-DF2, 0.50 (55%) in r²SCAN+rVV10, 0.35 (39%) in optB88-vdW and 0.16 (18%) in RPBE. On average rev-vdW-DF2 put the 7 from the gas 0.56 eV (77%) too low, the 5 splittings on the surface 0.29 eV (31%) too low and the 3 recombinations 0.28 eV (22%) too high. In rev-vdW-DF2, 29 differences between them of over 0.2 eV (0.87 on average) were 58% off, and 86% had the right sign. So rev-vdW-DF2 missed our pass mark (0.2 eV and 25%, with differences under 50% off and 85% right in sign). RPBE met it. Trends between faces are barely tested. No measured case had a halogen, a precursor or a large ligand, or was on Mo or a silicide.", "Against 9 binding energies of H, O and small molecules on Ru, Rh and Ir, derived from measurements, the mean absolute error was 0.33 eV (29% of the mean size) in rev-vdW-DF2, 0.49 (43%) in r²SCAN+rVV10, 0.33 (29%) in optB88-vdW and 0.29 (25%) in RPBE. In rev-vdW-DF2, all of them were too strong. RPBE's error is mostly that of NH₃ and two alkanes, which it binds too weakly or not at all. In rev-vdW-DF2, 7 differences between them of over 0.2 eV (0.61 on average) were 25% off, and 100% had the right sign. So rev-vdW-DF2 missed our pass mark (0.2 eV and 25%, with differences under 50% off and 85% right in sign). Trends between faces are barely tested. No measured case had a halogen, a precursor or a large ligand, or was on Mo or a compound."], "this_network": {"fragments": 84, "steps": {"with a saddle": 127, "with no saddle on their lowest proposed path": 1, "with an estimated top": 1}, "layers": 13}, "how_steps_are_given": "Each functional's list is the reaction energy and the barrier (electronic, in eV), and log10 of the rate constant per second at 200, 300 and 400 °C. All are for the bare face, and count from reactants that lie apart, so crowding changes them. A rate is the constant times each reactant's coverage, and a landing's is for one site at its dose's pressure. The bonds and the prefactor are rev-vdW-DF2's, and the prefactor goes with the electronic barrier at 300 °C. The lists of fastest steps rank only scissions, chosen transfers and desorption, and not additions or most other reverse steps, which may be faster.", "cycle": {"simulation": "rev-vdW-DF2's at 400 °C", "outcome": "no growth of Mo2N, with solid C favoured", "route": "A closed route for one unit of film, which doesn't run at any useful rate. It's pieced together from the commonest steps in any of that simulation's cycles, with a preference for taking up a co-reactant and for ordinary by-products.", "net": {"reaction": "2 Mo(C6H6)2(g) + 1/2 (CH3)2NNH2(g) → Mo2N(s) + 4 C6H6(g) + CH4(g)", "electronic energy, and free energy at 200, 300 and 400 °C with each gas at 1 bar, in eV": {"rev-vdW-DF2": [-4.94, -6.89, -7.27, -7.65], "r²SCAN+rVV10": [-4.9, -6.85, -7.24, -7.62], "optB88-vdW": [-5.19, -7.14, -7.53, -7.91], "RPBE": [-5.25, -7.2, -7.59, -7.97]}, "agreement": "The functionals agree on the sign at 300 °C, where they differ by up to 0.35 eV, or 5% of its mean size."}, "doses": [{"dose": "Mo(C6H6)2", "sum": "2 Mo(C6H6)2(g) + N* → Mo2N(s) + 4 C6H6(g)", "steps": [{"step": "Mo(C6H6)2(g) → Mo(C6H6)2*", "times": "2", "rev-vdW-DF2": [-1.68, 0.0, 3.7, 3.7, 3.6], "r²SCAN+rVV10": [-1.9, 0.0, 3.7, 3.7, 3.6], "optB88-vdW": [-1.62, 0.0, 3.7, 3.7, 3.6], "RPBE": [0.29, 0.29, -3.3, -2.7, -2.3]}, {"step": "Mo(C6H6)2* → Mo(cyclo[CCHCHCHCHCH])(C6H6)* + H*", "times": "2", "rev-vdW-DF2": [-2.91, 0.28, 11.1, 11.5, 11.8], "r²SCAN+rVV10": [-3.24, 0.28, 11.1, 11.5, 11.7], "optB88-vdW": [-2.89, 0.3, 10.9, 11.3, 11.6], "RPBE": [-1.77, 0.35, 10.4, 10.9, 11.2], "bonds_at_the_saddle": "C–H 1.56 Å", "log10_prefactor": 14.0}, {"step": "Mo(cyclo[CCHCHCHCHCH])(C6H6)* → Mo(C6H6)* + cyclo[CCHCHCHCHCH]*", "times": "2", "rev-vdW-DF2": [0.69, 1.77, -6.1, -2.8, -0.5], "r²SCAN+rVV10": [0.92, 1.98, -8.3, -4.6, -2.0], "optB88-vdW": [0.67, 1.78, -6.2, -2.9, -0.5], "RPBE": [0.11, 2.04, -9.0, -5.2, -2.5], "bonds_at_the_saddle": "Mo–C 2.79 Å", "log10_prefactor": 12.8}, {"step": "Mo(C6H6)* → Mo* + C6H6*", "times": "2", "note": "Its top is the highest of several saddles.", "rev-vdW-DF2": [-0.17, 0.63, 5.8, 6.8, 7.5], "r²SCAN+rVV10": [-0.12, 0.67, 5.3, 6.4, 7.2], "optB88-vdW": [-0.19, 0.57, 6.4, 7.3, 7.9], "RPBE": [0.4, 1.17, 0.1, 2.1, 3.5], "bonds_at_the_saddle": "Mo–C 2.83 Å", "log10_prefactor": 12.3}, {"step": "cyclo[CCHCHCHCHCH]* + H* → C6H6*", "times": "2", "rev-vdW-DF2": [-0.46, 0.69, 5.3, 6.7, 7.6], "r²SCAN+rVV10": [-0.57, 0.71, 5.0, 6.4, 7.4], "optB88-vdW": [-0.56, 0.66, 5.6, 6.9, 7.8], "RPBE": [-0.52, 0.65, 5.7, 7.0, 7.9], "bonds_at_the_saddle": "C–H 1.72 Å", "log10_prefactor": 12.7}, {"step": "C6H6* → C6H6(g)", "times": "4", "rev-vdW-DF2": [2.55, 2.55, -10.1, -5.4, -2.1], "r²SCAN+rVV10": [2.86, 2.86, -13.4, -8.1, -4.4], "optB88-vdW": [2.49, 2.49, -9.5, -4.8, -1.6], "RPBE": [0.9, 0.9, 7.5, 9.1, 10.3], "log10_prefactor": 17.1}, {"step": "Mo* → Mo(s)", "times": "2", "reaction_energy_eV": {"rev-vdW-DF2": -2.04, "r²SCAN+rVV10": -2.27, "optB88-vdW": -1.96, "RPBE": -2.14}}, {"step": "2 Mo(s) + N* → Mo2N(s)", "reaction_energy_eV": {"rev-vdW-DF2": 0.17, "r²SCAN+rVV10": 0.2, "optB88-vdW": 0.15, "RPBE": 0.36}}]}, {"dose": "(CH3)2NNH2", "sum": "1/2 (CH3)2NNH2(g) → CH4(g) + N*", "steps": [{"step": "(CH3)2NNH2(g) → (CH3)2NNH2*", "times": "1/2", "rev-vdW-DF2": [-1.85, 0.0, 5.0, 5.0, 4.9], "r²SCAN+rVV10": [-2.02, 0.0, 5.0, 5.0, 4.9], "optB88-vdW": [-1.9, 0.0, 5.0, 5.0, 4.9], "RPBE": [-0.53, 0.0, 4.7, 4.0, 3.5]}, {"step": "(CH3)2NNH2* → N(CH3)2* + NH2*", "times": "1/2", "rev-vdW-DF2": [-1.8, 0.19, 11.6, 11.9, 12.1], "r²SCAN+rVV10": [-1.93, 0.26, 10.9, 11.3, 11.6], "optB88-vdW": [-1.86, 0.17, 11.9, 12.1, 12.3], "RPBE": [-1.76, 0.2, 11.5, 11.8, 12.0], "bonds_at_the_saddle": "N–N 1.78 Å", "log10_prefactor": 13.6}, {"step": "N(CH3)2* → CH3NCH2* + H*", "times": "1/2", "rev-vdW-DF2": [-0.66, 0.49, 8.9, 9.6, 10.0], "r²SCAN+rVV10": [-0.59, 0.54, 8.4, 9.1, 9.7], "optB88-vdW": [-0.51, 0.58, 8.0, 8.8, 9.3], "RPBE": [-0.36, 0.7, 6.7, 7.7, 8.4], "bonds_at_the_saddle": "C–H 1.48 Å", "log10_prefactor": 13.9}, {"step": "CH3NCH2* → CH3NCH* + H*", "times": "1/2", "rev-vdW-DF2": [-0.07, 0.37, 10.1, 10.6, 11.0], "r²SCAN+rVV10": [-0.01, 0.39, 9.8, 10.4, 10.8], "optB88-vdW": [-0.01, 0.38, 9.9, 10.5, 10.9], "RPBE": [0.0, 0.38, 9.9, 10.5, 10.9], "bonds_at_the_saddle": "C–H 1.74 Å", "log10_prefactor": 13.9}, {"step": "CH3NCH* → CH3NC* + H*", "times": "1/2", "rev-vdW-DF2": [0.0, 0.5, 9.0, 9.7, 10.3], "r²SCAN+rVV10": [0.07, 0.52, 8.8, 9.6, 10.2], "optB88-vdW": [0.11, 0.57, 8.2, 9.1, 9.8], "RPBE": [0.01, 0.49, 9.1, 9.8, 10.4], "bonds_at_the_saddle": "C–H 1.54 Å", "log10_prefactor": 14.2}, {"step": "CH3NC* → CN* + CH3*", "times": "1/2", "rev-vdW-DF2": [-0.23, 1.33, -0.1, 2.2, 3.9], "r²SCAN+rVV10": [-0.41, 1.33, -0.1, 2.2, 3.9], "optB88-vdW": [-0.26, 1.29, 0.3, 2.5, 4.1], "RPBE": [-0.08, 1.48, -1.6, 0.9, 2.8], "bonds_at_the_saddle": "N–C 1.95 Å", "log10_prefactor": 13.9}, {"step": "CN* → C* + N*", "times": "1/2", "rev-vdW-DF2": [-0.98, 1.95, -7.4, -3.8, -1.3], "r²SCAN+rVV10": [-0.88, 2.0, -7.9, -4.2, -1.6], "optB88-vdW": [-0.94, 1.92, -7.0, -3.5, -1.0], "RPBE": [-0.84, 1.89, -6.7, -3.2, -0.8], "bonds_at_the_saddle": "C–N 1.86 Å", "log10_prefactor": 13.4}, {"step": "NH2* → NH* + H*", "times": "1/2", "rev-vdW-DF2": [-0.28, 1.1, 2.9, 4.7, 6.0], "r²SCAN+rVV10": [-0.14, 1.23, 1.5, 3.5, 5.0], "optB88-vdW": [-0.21, 1.15, 2.4, 4.3, 5.6], "RPBE": [-0.09, 1.4, 3.4, 4.9], "bonds_at_the_saddle": "N–H 1.34 Å", "log10_prefactor": 14.4}, {"step": "NH* → H* + N*", "times": "1/2", "rev-vdW-DF2": [-0.07, 1.09, 2.9, 4.7, 6.0], "r²SCAN+rVV10": [-0.04, 1.09, 2.9, 4.7, 5.9], "optB88-vdW": [-0.01, 1.12, 2.5, 4.4, 5.7], "RPBE": [0.01, 1.11, 2.6, 4.5, 5.8], "bonds_at_the_saddle": "N–H 1.45 Å", "log10_prefactor": 14.3}, {"step": "CH3* + H* → CH4*", "rev-vdW-DF2": [0.08, 0.82, 3.8, 5.5, 6.7], "r²SCAN+rVV10": [0.05, 0.86, 3.4, 5.2, 6.4], "optB88-vdW": [-0.02, 0.79, 4.2, 5.8, 6.9], "RPBE": [-0.25, 0.66, 5.6, 7.0, 7.9], "bonds_at_the_saddle": "C–H 1.53 Å", "log10_prefactor": 12.7}, {"step": "CH4* → CH4(g)", "rev-vdW-DF2": [0.21, 0.21, 11.5, 11.8, 11.9], "r²SCAN+rVV10": [0.29, 0.29, 10.6, 11.0, 11.2], "optB88-vdW": [0.24, 0.24, 11.3, 11.5, 11.7], "RPBE": [-0.19, 0.0, 13.0, 13.1, 13.1], "log10_prefactor": 13.6}, {"step": "2 C* → C2*", "times": "1/2", "rev-vdW-DF2": [1.55, 3.41, -23.1, -16.8, -12.4], "r²SCAN+rVV10": [1.43, 3.4, -23.0, -16.7, -12.3], "optB88-vdW": [1.42, 3.37, -22.8, -16.5, -12.1], "RPBE": [1.42, 3.27, -21.7, -15.6, -11.3], "bonds_at_the_saddle": "C–C 1.93 Å", "log10_prefactor": 13.2}, {"step": "C2* + H* → CHC*", "times": "1/2", "rev-vdW-DF2": [-0.12, 0.95, 2.8, 4.6, 5.9], "r²SCAN+rVV10": [-0.04, 0.97, 2.5, 4.4, 5.7], "optB88-vdW": [-0.14, 0.93, 3.0, 4.8, 6.0], "RPBE": [-0.23, 0.91, 3.2, 4.9, 6.1], "bonds_at_the_saddle": "C–H 1.62 Å", "log10_prefactor": 12.9}, {"step": "CHC* + H* → CH2C*", "times": "1/2", "rev-vdW-DF2": [-0.39, 0.38, 7.8, 8.7, 9.2], "r²SCAN+rVV10": [-0.47, 0.32, 8.5, 9.2, 9.7], "optB88-vdW": [-0.46, 0.34, 8.2, 9.0, 9.5], "RPBE": [-0.58, 0.32, 8.5, 9.2, 9.7], "bonds_at_the_saddle": "C–H 1.72 Å", "log10_prefactor": 12.0}, {"step": "CH2C* + H* → CH3C*", "times": "1/2", "rev-vdW-DF2": [0.2, 0.55, 6.4, 7.6, 8.3], "r²SCAN+rVV10": [0.18, 0.55, 6.4, 7.6, 8.4], "optB88-vdW": [0.14, 0.52, 6.8, 7.9, 8.6], "RPBE": [0.11, 0.5, 7.0, 8.0, 8.7], "bonds_at_the_saddle": "C–H 1.71 Å", "log10_prefactor": 12.4}, {"step": "CH3C* → CH3* + C*", "times": "1/2", "rev-vdW-DF2": [-0.18, 0.78, 6.0, 7.4, 8.5], "r²SCAN+rVV10": [-0.21, 0.83, 5.6, 7.1, 8.1], "optB88-vdW": [-0.18, 0.79, 6.0, 7.4, 8.4], "RPBE": [-0.09, 0.77, 6.2, 7.6, 8.6], "bonds_at_the_saddle": "C–C 2.03 Å", "log10_prefactor": 14.3}]}]}, "competing_reactions": {"fastest_steps_of_each_reactant_and_ligand": {"Mo(C6H6)2*": [{"step": "Mo(C6H6)2* → Mo(cyclo[CCHCHCHCHCH])(C6H6)* + H*", "values": "as above"}, {"step": "Mo(C6H6)2* → Mo(C6H6)* + C6H6*", "note": "Its top isn't a converged saddle, but is held where a learned potential's was.", "rev-vdW-DF2": [-2.69, 0.3, 2.5, 4.0], "r²SCAN+rVV10": [-2.89, 1.27, 0.0, 2.2, 3.8], "optB88-vdW": [-2.78, 1.2, 0.8, 2.9, 4.4], "RPBE": [-2.18, 1.26, 0.1, 2.3, 3.9], "log10_prefactor": 13.4}, {"step": "Mo(C6H6)2* → Mo(C6H6)2(g)", "rev-vdW-DF2": [1.68, 1.68, -1.0, 2.2, 4.4], "r²SCAN+rVV10": [1.9, 1.9, -3.3, 0.3, 2.8], "optB88-vdW": [1.62, 1.62, -0.3, 2.7, 4.8], "RPBE": [-0.29, 0.0, 13.0, 13.1, 13.1], "log10_prefactor": 17.0}], "(CH3)2NNH2*": [{"step": "(CH3)2NNH2* → N(CH3)2* + NH2*", "values": "as above"}, {"step": "(CH3)2NNH2* → CH3N(CH2)NH2* + H*", "rev-vdW-DF2": [-0.49, 0.63, 7.2, 8.1, 8.7], "r²SCAN+rVV10": [-0.49, 0.68, 6.7, 7.7, 8.4], "optB88-vdW": [-0.43, 0.72, 6.3, 7.3, 8.1], "RPBE": [-0.3, 0.8, 5.4, 6.6, 7.5], "bonds_at_the_saddle": "C–H 1.46 Å", "log10_prefactor": 13.7}, {"step": "(CH3)2NNH2* → (CH3)2NNH2(g)", "rev-vdW-DF2": [1.85, 1.85, -0.8, 2.4, 4.7], "r²SCAN+rVV10": [2.02, 2.02, -2.6, 0.9, 3.4], "optB88-vdW": [1.9, 1.9, -1.2, 2.1, 4.4], "RPBE": [0.53, 0.53, 13.0, 13.1, 13.1], "log10_prefactor": 18.7}], "C6H6*": [{"step": "C6H6* → cyclo[CCHCHCHCHCH]* + H*", "rev-vdW-DF2": [0.46, 1.15, 2.1, 4.0, 5.3], "r²SCAN+rVV10": [0.57, 1.28, 0.7, 2.8, 4.3], "optB88-vdW": [0.56, 1.22, 1.4, 3.4, 4.8], "RPBE": [0.52, 1.17, 1.8, 3.8, 5.2], "bonds_at_the_saddle": "C–H 1.72 Å", "log10_prefactor": 14.1}, {"step": "C6H6* → C6H6(g)", "values": "as above"}]}, "the_precursor_alone": {"about": "One dose and purge of the precursor on the clean face at 400 °C, in rev-vdW-DF2's simulation.", "gases_given_off_less_taken_up_per_nm2": {"H2(g)": 4.4, "Mo(C6H6)2(g)": -1.5, "C6H6(g)": 0.6}, "left_on_each_nm2": {"N*": 5.0, "C*": 2.4, "CCHCHCC*": 2.0, "Mo(cyclo[CCHCHCHCHCH])(C6H6)*": 0.14, "C2*": 0.085}, "one_of_its_routes": "Mo(C6H6)2(g) → Mo(s) + C6H6(g) + CCHCHCC* + 2 H2(g) + C*", "steps": [{"step": "Mo(C6H6)2(g) → Mo(C6H6)2*", "values": "as above"}, {"step": "Mo(C6H6)2* → Mo(cyclo[CCHCHCHCHCH])(C6H6)* + H*", "values": "as above"}, {"step": "Mo(cyclo[CCHCHCHCHCH])(C6H6)* → Mo(C6H6)* + cyclo[CCHCHCHCHCH]*", "values": "as above"}, {"step": "Mo(C6H6)* → Mo* + C6H6*", "values": "as above"}, {"step": "C6H6* → C6H6(g)", "values": "as above"}, {"step": "cyclo[CCHCHCHCHCH]* → cyclo[CCCHCHCHCH]* + H*", "rev-vdW-DF2": [-0.09, 0.42, 9.8, 10.5, 10.9], "r²SCAN+rVV10": [-0.04, 0.45, 9.4, 10.1, 10.6], "optB88-vdW": [-0.05, 0.43, 9.7, 10.4, 10.8], "RPBE": [-0.06, 0.42, 9.8, 10.4, 10.9], "bonds_at_the_saddle": "C–H 1.72 Å", "log10_prefactor": 14.1}, {"step": "cyclo[CCCHCHCHCH]* → CHCHCHCHCC*", "rev-vdW-DF2": [0.38, 1.39, -0.8, 1.7, 3.4], "r²SCAN+rVV10": [0.29, 1.43, -1.2, 1.3, 3.1], "optB88-vdW": [0.45, 1.42, -1.2, 1.4, 3.2], "RPBE": [0.61, 1.4, -0.9, 1.6, 3.3], "bonds_at_the_saddle": "C–C 2.13 Å", "log10_prefactor": 13.9}, {"step": "CHCHCHCHCC* → CCHCHCHCC* + H*", "rev-vdW-DF2": [-0.24, 0.57, 8.8, 9.7, 10.3], "r²SCAN+rVV10": [-0.08, 0.71, 7.4, 8.5, 9.3], "optB88-vdW": [-0.16, 0.63, 8.3, 9.2, 9.9], "RPBE": [-0.28, 0.51, 9.5, 10.3, 10.8], "bonds_at_the_saddle": "C–H 1.40 Å", "log10_prefactor": 14.8}, {"step": "CCHCHCHCC* → CHCHCHCC* + C*", "rev-vdW-DF2": [-0.67, 0.84, 4.1, 5.6, 6.6], "r²SCAN+rVV10": [-0.79, 0.82, 4.4, 5.8, 6.8], "optB88-vdW": [-0.61, 0.97, 2.8, 4.4, 5.6], "RPBE": [-0.43, 1.14, 1.0, 3.0, 4.4], "bonds_at_the_saddle": "C–C 1.76 Å", "log10_prefactor": 13.0}, {"step": "CHCHCHCC* → CCHCHCC* + H*", "rev-vdW-DF2": [0.24, 0.97, 4.8, 6.4, 7.5], "r²SCAN+rVV10": [0.42, 1.11, 3.4, 5.2, 6.5], "optB88-vdW": [0.34, 1.03, 4.2, 5.9, 7.1], "RPBE": [0.29, 0.96, 4.9, 6.5, 7.6], "bonds_at_the_saddle": "C–H 1.47 Å", "log10_prefactor": 15.0}, {"step": "2 H* → H2*", "times": "2", "rev-vdW-DF2": [0.37, 0.56, 6.6, 7.8, 8.6], "r²SCAN+rVV10": [0.29, 0.45, 7.8, 8.8, 9.4], "optB88-vdW": [0.26, 0.44, 7.8, 8.8, 9.4], "RPBE": [0.26, 0.42, 8.0, 8.9, 9.6], "bonds_at_the_saddle": "H–H 1.35 Å", "log10_prefactor": 12.7}, {"step": "H2* → H2(g)", "times": "2", "rev-vdW-DF2": [0.58, 0.58, 9.6, 10.5, 11.2], "r²SCAN+rVV10": [0.69, 0.69, 8.4, 9.5, 10.3], "optB88-vdW": [0.55, 0.55, 9.9, 10.7, 11.3], "RPBE": [0.33, 0.33, 12.3, 12.7, 13.0], "log10_prefactor": 15.6}, {"step": "Mo* → Mo(s)", "values": "as above"}]}, "by_thermodynamics": {"about": "Each reactant's most favourable overall reaction by itself or with the film, whatever its rate, among the calculated solids and this network's gases, by rev-vdW-DF2's free energy at 300 °C.", "Mo(C6H6)2": {"reaction": "23 Mo2N(s) + Mo(C6H6)2(g) → 12 Mo2C(s) + 23 MoN(s) + 6 H2(g)", "electronic energy, and free energy at 200, 300 and 400 °C with each gas at 1 bar, in eV": {"rev-vdW-DF2": [-8.66, -11.52, -11.82, -12.11], "r²SCAN+rVV10": [-8.81, -11.66, -11.96, -12.25], "optB88-vdW": [-8.41, -11.26, -11.56, -11.85], "RPBE": [-5.27, -8.13, -8.43, -8.72]}, "agreement": "The functionals agree on the sign at 300 °C, where they differ by up to 3.53 eV, or 32% of its mean size."}, "(CH3)2NNH2": {"reaction": "6 Mo2N(s) + (CH3)2NNH2(g) → 2 Mo2C(s) + 8 MoN(s) + 4 H2(g)", "electronic energy, and free energy at 200, 300 and 400 °C with each gas at 1 bar, in eV": {"rev-vdW-DF2": [-3.08, -5.1, -5.33, -5.57], "r²SCAN+rVV10": [-3.04, -5.06, -5.3, -5.54], "optB88-vdW": [-3.21, -5.23, -5.47, -5.71], "RPBE": [-1.44, -3.46, -3.69, -3.93]}, "agreement": "The functionals agree on the sign at 300 °C, where they differ by up to 1.78 eV, or 36% of its mean size."}}, "decomposition_in_the_gas": {"method": "Single points in Gaussian bases in our DFT code, on PBE0-D3(BJ) structures, for the single steps that a search with the learned potential OrbMol-v2 found likeliest. Saddles have transition-state theory's rates, and bonds that break without one a ceiling, from rejoining at every collision. The rates are for 10 Pa of the vapour in 100 Pa of N2, and are forward ones alone, so less is lost where the products rejoin. Surfaces, chains and routes of several steps aren't counted, and can be far faster. Against 5 measured rates of silanes' and aluminium alkyls' eliminations at high pressure, the rates were off by a mean factor of 18.1 in ωB97M-V, 19.8 in PBE0-D3(BJ) and 86.0 in r²SCAN-D4. As free-energy barriers, in ωB97M-V, 8 differences between them of over 0.2 eV (0.68 on average) were 29% off, and 100% had the right sign. So ωB97M-V missed our pass mark (tenfold, with differences under 50% off and 85% right in sign). No transition metal's rate was checked, nor the slowing at low pressure. These rates aren't in the simulation.", "Mo(C6H6)2": {"fastest_at_400_°C": "Mo(C6H6)2 → Mo(C6H6) + C6H6", "doubts": ["Some of these results are doubtful; see the notes after them."], "log10 of a ceiling on the calculated channels' forward rate per second at 200, 300 and 400 °C": {"ωB97M-V": [-17.1, -10.8, -6.5], "PBE0-D3(BJ)": [-18.5, -12.0, -7.5], "r²SCAN-D4": [-19.0, -12.4, -7.8], "ωB97M(2)": [-22.4, -15.2, -10.2], "CCSD(T)": [-21.3, -14.3, -9.4]}, "notes_on_the_results": {"doubts": ["ωB97M-V's energy of Mo(C6H6)2 → Mo(C6H6) + C6H6 is 38 kJ/mol below CCSD(T)'s 370 (both electronic), so the main value is unsure."]}}, "(CH3)2NNH2": {"fastest_at_400_°C": "(CH3)2NNH2 → N(CH3)2 + NH2", "log10 of a ceiling on the calculated channels' forward rate per second at 200, 300 and 400 °C": {"ωB97M-V": [-9.6, -4.9, -1.7], "PBE0-D3(BJ)": [-8.5, -4.0, -1.1], "r²SCAN-D4": [-6.3, -2.5, 0.1], "ωB97M(2)": [-10.2, -5.3, -2.0], "CCSD(T)": [-9.4, -4.7, -1.6]}}}}, "simulated_growth": {"about": "Simulated every 25 °C. Growth is the metal's atoms a nm² in the last cycle, and counts from 0.15. It's unlimited, as in chemical vapour deposition, if it's over 30 or if a dose of the precursor by itself still deposits over a quarter as much after 200 to 1,900 s of it, on the shared steps, which lack any traps or routes that this cycle's add. That deposit may then still be changing, by tenfold or more. What one reactant deposits otherwise is named at about that share, and etching is a net loss of the metal. Such rates assume an endless supply of gas. Self-limited growth needn't be saturated, since the cycle may clear the residues that stop a reactant by itself. A window is where growth is self-limited, the metal's share of the deposit is within 9 at.% of the film's, the precursor doesn't go on depositing with its residues, and no foreign solid is named. One is named only if it's favoured at the end of every dose (in unlimited growth, of the precursor's), among the elements and the incomplete set of compounds, nearly all binary, that were calculated. The face also has to hold over one atom a nm² of each of its foreign elements, even if only in whole ligands, so a solid may be favoured within a window too. Of several, the one that gains most for each of its atoms is named, though another may be more stable. All four functionals put every checked deposition from a halide, a carbonyl or RuO4 too far uphill, by about half of its enthalpy's mean size, so a lack of growth, or etching, may be false even where they agree.", "doubt": "On a nitride the model has only some of the states through which a real cycle may run, and the metal has to lose its halogens and organic ligands before it joins the film. That can decide the outcome, so a lack of growth may be false. The precursor's carbon has no sink in the model's main runs, so any that stays shuts the face, and limits the growth by assumption. A lack of deposition by the precursor alone, or a window's upper end, is therefore no sign that it's stable. In the other limit, if its carbon can also become graphite with no barrier, which may be too easy, the precursor alone first goes on depositing at 350 °C in rev-vdW-DF2. Only bare C atoms and chains become graphite, so any other fragments can jam the face, and delay that by over 100 K. Near or below the simulated amounts of C*, DFT's layers rebuild the face or react, so their saturation is unsure, and a real face may go on reacting.", "rev-vdW-DF2": {"outcomes": {"50 °C": "no growth of Mo2N, with solid MoC favoured", "75 to 650 °C": "no growth of Mo2N, with solid C favoured"}, "°C": [100, 150, 200, 250, 300, 350, 400], "Mo in a cycle": [0, 0, 0, 0, 0, 0, 0], "N in a cycle": [0, 0, 0, 0, 0.015, 0, 0], "Mo from the precursor alone, with no sink for its carbon": [0, 0, 0, 0, 0.012, 0, 0], "Mo from the precursor alone, if its residues can form solids, and its carbon graphite, with no barrier": [0, 0, 0, 0, 0.017, 0.28, 1.8], "still_changing_in_the_last_cycle": "350 °C", "C left in broken ligands by its first dose": [8.5, 8.5, 8.5, 8.5, 8.5, 9.4, 13], "at_400_°C_where_the_cycles_give_no_growth": {"left_on_each_nm2": {"N*": 5.7, "C*": 4.5, "CCHCHCC*": 2.0, "C2*": 0.051}}}, "r²SCAN+rVV10": {"outcomes": {"50 °C": "no growth of Mo2N, with solid MoC favoured", "75 to 650 °C": "no growth of Mo2N, with solid C favoured"}, "°C": [100, 150, 200, 250, 300, 350, 400], "Mo in a cycle": [0, 0, 0, 0, 0, 0, 0], "N in a cycle": [0, 0, 0, 0, 0.009, 0, 0], "Mo from the precursor alone, with no sink for its carbon": [0, 0, 0, 0, 0, 0.0058, 0.015], "Mo from the precursor alone, if its residues can form solids, and its carbon graphite, with no barrier": [0, 0, 0, 0, 0, 0.0066, 0.098], "still_changing_in_the_last_cycle": "350 °C", "C left in broken ligands by its first dose": [8.5, 8.5, 8.5, 8.5, 8.5, 8.5, 8.8], "at_400_°C_where_the_cycles_give_no_growth": {"left_on_each_nm2": {"C*": 7.6, "N*": 7.3, "C2*": 0.4, "CCHCHCC*": 0.16}}}, "optB88-vdW": {"outcomes": {"50 to 650 °C": "no growth of Mo2N, with solid C favoured"}, "°C": [100, 150, 200, 250, 300, 350, 400], "Mo in a cycle": [0, 0, 0, 0, 0, 0, 0], "N in a cycle": [0, 0, 0.0082, 0.019, 0, 0, 0], "Mo from the precursor alone, with no sink for its carbon": [0, 0, 0, 0, 0.011, 0.009, 0], "Mo from the precursor alone, if its residues can form solids, and its carbon graphite, with no barrier": [0, 0, 0, 0, 0.013, 0.23, 1.7], "C left in broken ligands by its first dose": [8.5, 8.5, 8.5, 8.5, 8.5, 8.8, 11], "at_400_°C_where_the_cycles_give_no_growth": {"left_on_each_nm2": {"N*": 11, "C*": 4.6, "CCHCHCC*": 1.2, "C2*": 0.69}}}, "RPBE": {"outcomes": {"50 to 175 °C": "no growth of Mo2N, with solid Mo2C favoured", "200 to 425 °C": "no growth of Mo2N, with solid C favoured", "450 to 650 °C": "no growth of Mo2N, with solid Mo2C favoured"}, "°C": [100, 150, 200, 250, 300, 350, 400], "Mo in a cycle": [0, 0, 0, 0, 0, 0, 0], "N in a cycle": [0, 0, 0, 0, 0.016, 0.021, 0.026], "Mo from the precursor alone, with no sink for its carbon": [0, 0, 0, 0, 0, 0, 0], "Mo from the precursor alone, if its residues can form solids, and its carbon graphite, with no barrier": [0, 0, 0, 0, 0, 0, 0], "still_changing_in_the_last_cycle": "375 to 400 and 500 to 525 °C", "C left in broken ligands by its first dose": [0, 0, 0, 0, 0, 0, 0.01], "at_400_°C_where_the_cycles_give_no_growth": {"left_on_each_nm2": {"N*": 6.7, "C*": 4.2}, "most_limiting_step": "(CH3)2NNH2* → N(CH3)2* + NH2*, in the dose and purge of (CH3)2NNH2. Its barrier on the bare face is 0.20 eV. Made ten times faster both ways, it raises the growth a few cycles later from 4.2e-06 to 3.6e-05, the most of 45 tried that pile up no residue. Over the last 20 of 200 more cycles the mean growth is 5.6e-05 with that haste, and 1.8e-06 without."}}, "rev-vdW-DF2, if every adsorbate crowds every other": {"50 to 100 °C": "no growth of Mo2N, with solid MoC favoured", "125 to 275 °C": "no growth of Mo2N, with solid C favoured", "300 to 325 °C": "no growth of Mo2N", "350 to 525 °C": "no growth of Mo2N, with solid C favoured", "550 °C": "no growth of Mo2N", "575 °C": "no growth of Mo2N, with solid C favoured", "600 to 625 °C": "self-limited growth, off the film's composition, with solid C favoured", "650 °C": "self-limited growth, off the film's composition"}}, "one_simulated_cycle": {"about": "Cycle 100 of rev-vdW-DF2's simulation at 400 °C, on each nm². Only the largest amounts are given.", "doses": [{"dose": "Mo(C6H6)2", "gases_given_off_less_taken_up": {}, "left_after_its_purge": {"N*": 5.7, "C*": 4.5, "CCHCHCC*": 2.0, "C2*": 0.051}, "change_in_solids": {}}, {"dose": "(CH3)2NNH2", "gases_given_off_less_taken_up": {"H2(g)": 0.02, "(CH3)2NNH2(g)": -0.011, "CH3NCH2(g)": 0.0093}, "left_after_its_purge": {"N*": 5.7, "C*": 4.5, "CCHCHCC*": 2.0, "C2*": 0.051}, "change_in_solids": {}}]}, "simulated_window_up_to_400_°C": {"rev-vdW-DF2": "none", "r²SCAN+rVV10": "none", "optB88-vdW": "none", "RPBE": "none", "agreement": "No functional has one.", "rev-vdW-DF2, if every adsorbate crowds every other": "none"}}